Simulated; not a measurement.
{"subject": "A step of wet etching: the Si–H bond of SiH₂(GeH₃)–H, attacked in water by OH⁻ with N(CH₃)₄⁺, with 3 further water molecules", "context": "The cluster is a free molecule that stands for one site of SiGe, with no lattice to hold it. The etchant is met in concentrated TMAH. Clusters and etchants are crossed systematically, so this needn't be a workable etch, and one step's rate isn't a film's etch rate.", "cluster_smiles": "[GeH3][SiH2:1][H:2]", "etchant_smiles": "[OH-:3].C[N+](C)(C)C", "numbered_atoms": "1 is the centre, 2 leaves it, and 3 or an atom like it attacks. Protons on N, O, S and halogens are free to move, so the names are of the starting forms.", "total_charge": 0, "method": {"search": "A learned potential (OrbMol-v2), with a correction for the solvent that we fitted to DFT, searched at random for the complexes, intermediates and saddles, with protons passing directly or by way of the other molecules. It kept only paths on which the named etchant breaks the named bond, though a water may bind the centre too, and which leave the cluster's other bonds whole. So an attack by another of the molecules, on another bond or on a capping group may be faster. Most of that search ran on a quicker network that we taught to copy the potential, which then refined the lowest. All structures are closed shells, so no path by way of radicals, or of the solid's own electrons and holes, was searched.", "structures_and_vibrations": "B3LYP-D4 in PySCF, in a C-PCM continuum of water with SMD's radii (but at least 2 Å for metals), then converged the lowest candidates, followed each saddle downhill to both its ends by relaxations in short steps, and gave the vibrations, by differences of its forces. Its basis is def2-SVP on H to F, and def2-TZVP on heavier atoms without the main groups' f functions, with diffuse functions on N, chalcogens and halogens. Every structure, vibration and energy here is from DFT or beyond. ", "energies": "Final energies are single points by PySCF, in the def2-TZVPD basis with density fitting, in SMD's continuum of water at 25 °C, with SMD18's radii for Br and I and at least 2 Å for each metal. Elements past Kr have def2's scalar-relativistic core potentials, and there is no other relativity, no spin–orbit coupling and no counterpoise correction. The second continuum is C-PCM, with 1.2 times the van der Waals radii (1.32 Å for H, and at least 2.4 Å for metals) and no surface tensions. The values in a vacuum are on the same structures. There most ions with two or more negative charges don't bind their last electrons, which only the basis holds in. CCSD(T) is a composite estimate of its basis limit in a vacuum, with ωB97M-V's solvation energy added: Hartree–Fock in quadruple zeta, MP2's correlation extrapolated from triple and quadruple zeta (both by PySCF), and Psi4's DLPNO-CCSD(T) less its local MP2 in triple zeta, with its normal cut-offs, but for a tight one on pairs and looser ones on triples. The bases are jun-cc-pV(n+d)Z for H, B to F and Al to Cl, cc-pwCVnZ for the d block, and aug-cc-pwCVnZ less its highest diffuse shell for the heavier p block, with core potentials from Cu on. The d block's outer cores and the heavier p block's d shells are correlated, and other cores are frozen. On 14 small reactions of ours, the local approximation was 0.014 eV (0.6% of their mean size) from canonical CCSD(T) on average, and at most 0.04 eV (3%), and bound every complex a little too weakly.", "charges_and_bond_orders": "Charges, Wiberg's bond orders (both in intrinsic atomic orbitals) and frontier levels are ωB97M-V's in SMD. Atoms are numbered by their lines in that point's own structure, and angles are in degrees.", "free_energies": "A free energy adds to each method's energy the zero-point and thermal terms of a rigid rotor and harmonic oscillator, with Grimme's free-rotor entropy for soft modes, at 1 mol/L. Each state is the lowest arrangement that was found for it, with no symmetry number or entropy of conformers, so values are for one bond. Changes of conformer and of hydrogen bonds, the moves of protons away from an intermediate's centre or within the reactants' and products' complexes, and a metal's uptake of water are all taken to be fast.", "barriers_and_rates": "The barrier is the largest rise in free energy along the path, from the separate reactants, their complex, or any intermediate that is reached before that rise's top. B3LYP-D4, with estimated thermal terms, judges which minima off the path are so reached. But where such a minimum seemed deep enough to raise the barrier, and its way in lay within about 30 kJ/mol of that top, ωB97M-V at 25 °C settles it for all methods. Every method's barrier is along the path that is lowest by ωB97M-V, which needn't be its own lowest. Rates are Eyring's, with no tunnelling or recrossing. The continuum is that of pure water at 25 °C at every temperature, which is a rough stand-in for a hot or concentrated bath, and its own entropy is counted in the energy. Bringing molecules together costs a gas's entropy here, so a barrier from the separate reactants probably grows too fast with temperature, by roughly 15 kJ/mol in 100 K, and these rates give no reliable activation energy."}, "known_errors": "These calculations missed their check against measurements, in every method. On 31 measured rates of molecules in water, ωB97M-V's barriers are 13 kJ/mol (17%) off on average, which is over a hundredfold in rate. It orders 49 of 53 clearly different pairs of molecules' rates rightly, but its differences are about as far off as the measured ones are large. Against 19 etch rates of Si, Ge and their compounds, each taken as one site's barrier, it's 27 kJ/mol (30%) off, and orders only 16 of 21 clear pairs rightly, so it doesn't predict selectivities. Its 22 activation energies are 30 kJ/mol (51%) too low on average. No molecule tested an oxidation, fluoride's attack on Si, or any bond of Si or Ge but Si–O, and nothing tested HfO₂, ZrO₂, a low-k film or any III–V compound but AlN. For Si–Si and Si–H bonds, ωB97M-V's barriers are 4 kJ/mol (5%) off on average against five etch rates of silicon, in baths with no oxidant. Water's own path also runs in such a bath, so a barrier above water's doesn't mean that this etchant slows the step. In our own tests, three new searches in place of the one, with an earlier and less thorough way of following them up, moved 102 barriers by 4 kJ/mol (6%) on average, 13 of them by over 10, and by at most 26. Converging and vibrating the structures again in a triple-zeta basis on every atom moved 21 smaller cases' barriers by 1.2 kJ/mol (1.4%) on average, and by at most 4. The forces leave out the grid's response. Adding it, on a finer grid, moved 34 structures' free energies by 0.3 kJ/mol on average (0.4% of a typical barrier), and by at most 3.", "separate_reactants": {"about": "The zero of every level is the cluster alone at 1 mol/L, and the etchant together with its waters at 1 mol/L, each in the continuum. That leaves out the coming together of C₄H₁₂N⁺ and OH⁻ from a dilute bath, whose free energy is +6 kJ/mol by ωB97M-V at 1 mol/L, from three waters round each.", "cluster": {"centre": "Si1", "centre's_charge": 0.43, "centre's_neighbours": [{"atoms": "Si1–H3", "group": "H, which leaves", "length_ang": 1.486, "bond_order": 0.96, "charge": -0.13}, {"atoms": "Si1–Ge2", "group": "GeH₃", "length_ang": 2.39, "bond_order": 1.01, "charge": 0.23, "angle_from_the_leaving_atom": 110}, {"atoms": "Si1–H4", "group": "H", "length_ang": 1.486, "bond_order": 0.96, "charge": -0.13, "angle_from_the_leaving_atom": 109}, {"atoms": "Si1–H5", "group": "H", "length_ang": 1.486, "bond_order": 0.96, "charge": -0.13, "angle_from_the_leaving_atom": 109}], "highest_filled_eV": -10.049, "lowest_empty_eV": 1.314}, "etchant_with_its_waters": {"molecules": "C₄H₁₂N⁺ + OH⁻ + 3 H₂O", "highest_filled_eV": -9.823}}, "mechanism": "associative: the centre takes a new group, and the bond breaks afterwards", "lowest_path_found": [{"point": "the reactants' complex", "molecules": "C₄H₁₂N⁺ + GeSiH₆ + OH⁻ + 3 H₂O", "free_energy_at_25_C_kJ_per_mol": {"ωB97M-V": 24.8, "PBE0-D3(BJ)": 23.4, "r²SCAN-D4": 26.8, "LC-ωPBE-D3(BJ)": 23.5, "ωB97M-V in C-PCM": 35.7}, "energy_without_thermal_terms_by_ωB97M-V_kJ_per_mol": -22.9, "centre": "Si2", "centre's_charge": 0.42, "centre's_neighbours": [{"atoms": "Si2–H3", "group": "H, which leaves", "length_ang": 1.487, "bond_order": 0.97, "charge": -0.12}, {"atoms": "Si2–Ge1", "group": "GeH₃", "length_ang": 2.389, "bond_order": 1.01, "charge": 0.22, "angle_from_the_leaving_atom": 110}, {"atoms": "Si2–H16", "group": "H", "length_ang": 1.486, "bond_order": 0.96, "charge": -0.13, "angle_from_the_leaving_atom": 109}, {"atoms": "Si2–H17", "group": "H", "length_ang": 1.484, "bond_order": 0.96, "charge": -0.13, "angle_from_the_leaving_atom": 109}], "imaginary_modes_counted_as_real_per_cm": ["16i"]}, {"point": "saddle 1", "what": "Between the two ends of its descents, Si2–O12 forms.", "unstable_mode_per_cm": "102i", "that_mode_mostly_changes": ["Si2–O12"], "free_energy_at_25_C_kJ_per_mol": {"ωB97M-V": 44.0, "PBE0-D3(BJ)": 46.7, "r²SCAN-D4": 45.4, "LC-ωPBE-D3(BJ)": 48.2, "ωB97M-V in C-PCM": 36.1}, "energy_without_thermal_terms_by_ωB97M-V_kJ_per_mol": -17.2, "centre": "Si2", "centre's_charge": 0.47, "centre's_neighbours": [{"atoms": "Si2–H3", "group": "H, which leaves", "length_ang": 1.48, "bond_order": 0.94, "charge": -0.15}, {"atoms": "Si2–Ge1", "group": "GeH₃", "length_ang": 2.383, "bond_order": 0.99, "charge": 0.2, "angle_from_the_leaving_atom": 117}, {"atoms": "Si2–O12", "group": "OH", "length_ang": 2.426, "bond_order": 0.14, "charge": -0.92, "hydrogen_bonds_accepted": 2, "angle_from_the_leaving_atom": 79}, {"atoms": "Si2–H16", "group": "H", "length_ang": 1.521, "bond_order": 0.87, "charge": -0.22, "angle_from_the_leaving_atom": 100}, {"atoms": "Si2–H17", "group": "H", "length_ang": 1.484, "bond_order": 0.95, "charge": -0.14, "angle_from_the_leaving_atom": 116}]}, {"point": "intermediate 1", "what": "an adduct", "molecules": "C₄H₁₂N⁺ + GeSiH₇O⁻ + 3 H₂O", "free_energy_at_25_C_kJ_per_mol": {"ωB97M-V": 15.4, "PBE0-D3(BJ)": 22.0, "r²SCAN-D4": 23.7, "LC-ωPBE-D3(BJ)": 34.5, "ωB97M-V in C-PCM": 0.8}, "energy_without_thermal_terms_by_ωB97M-V_kJ_per_mol": -40.9, "centre": "Si2", "centre's_charge": 0.82, "centre's_neighbours": [{"atoms": "Si2–H3", "group": "H, which leaves", "length_ang": 1.482, "bond_order": 0.91, "charge": -0.17}, {"atoms": "Si2–Ge1", "group": "GeH₃", "length_ang": 2.867, "bond_order": 0.48, "charge": -0.2, "angle_from_the_leaving_atom": 83}, {"atoms": "Si2–O4", "group": "OH", "length_ang": 1.767, "bond_order": 0.52, "charge": -0.88, "hydrogen_bonds_accepted": 2, "angle_from_the_leaving_atom": 100}, {"atoms": "Si2–H16", "group": "H", "length_ang": 1.474, "bond_order": 0.91, "charge": -0.18, "angle_from_the_leaving_atom": 119}, {"atoms": "Si2–H17", "group": "H", "length_ang": 1.481, "bond_order": 0.91, "charge": -0.18, "angle_from_the_leaving_atom": 116}]}, {"point": "saddle 2", "what": "Between the two ends of its descents, Si2–H3 breaks.", "unstable_mode_per_cm": "128i", "that_mode_mostly_changes": ["Si2–H3"], "free_energy_at_25_C_kJ_per_mol": {"ωB97M-V": 68.4, "PBE0-D3(BJ)": 70.2, "r²SCAN-D4": 66.8, "LC-ωPBE-D3(BJ)": 76.9, "ωB97M-V in C-PCM": 58.5}, "energy_without_thermal_terms_by_ωB97M-V_kJ_per_mol": 17.4, "centre": "Si2", "centre's_charge": 0.86, "centre's_neighbours": [{"atoms": "Si2–H3", "group": "H, which leaves", "length_ang": 2.484, "bond_order": 0.13, "charge": -0.55}, {"atoms": "Si2–Ge1", "group": "GeH₃", "length_ang": 2.385, "bond_order": 0.95, "charge": 0.15, "angle_from_the_leaving_atom": 72}, {"atoms": "Si2–O4", "group": "OH", "length_ang": 1.662, "bond_order": 0.76, "charge": -0.93, "hydrogen_bonds_accepted": 0, "angle_from_the_leaving_atom": 82}, {"atoms": "Si2–H16", "group": "H", "length_ang": 1.503, "bond_order": 0.84, "charge": -0.21, "angle_from_the_leaving_atom": 178}, {"atoms": "Si2–H17", "group": "H", "length_ang": 1.485, "bond_order": 0.89, "charge": -0.19, "angle_from_the_leaving_atom": 75}], "other_imaginary_modes_counted_as_real_per_cm": ["6i"]}, {"point": "intermediate 2", "what": "an intermediate with the bond broken and a new group on the centre", "molecules": "C₄H₁₂N⁺ + GeSiH₆O + H⁻ + 3 H₂O", "free_energy_at_25_C_kJ_per_mol": {"ωB97M-V": 47.6, "PBE0-D3(BJ)": 44.1, "r²SCAN-D4": 41.3, "LC-ωPBE-D3(BJ)": 53.3, "ωB97M-V in C-PCM": 42.8}, "energy_without_thermal_terms_by_ωB97M-V_kJ_per_mol": -4.4, "centre": "Si2", "centre's_charge": 0.9, "centre's_neighbours": [{"atoms": "Si2–H3", "group": "H, which leaves", "length_ang": 3.466, "bond_order": 0, "charge": -0.51}, {"atoms": "Si2–Ge1", "group": "GeH₃", "length_ang": 2.399, "bond_order": 0.94, "charge": 0.16, "angle_from_the_leaving_atom": 103}, {"atoms": "Si2–O4", "group": "OH", "length_ang": 1.646, "bond_order": 0.79, "charge": -0.95, "hydrogen_bonds_accepted": 0, "angle_from_the_leaving_atom": 37}, {"atoms": "Si2–H16", "group": "H", "length_ang": 1.491, "bond_order": 0.9, "charge": -0.18, "angle_from_the_leaving_atom": 84}, {"atoms": "Si2–H17", "group": "H", "length_ang": 1.487, "bond_order": 0.92, "charge": -0.16, "angle_from_the_leaving_atom": 142}]}, {"point": "saddle 3", "what": "Between the two ends of its descents, H18 moves from O4 to H3.", "unstable_mode_per_cm": "873i", "that_mode_mostly_changes": ["H3–H18", "O4–H18"], "free_energy_at_25_C_kJ_per_mol": {"ωB97M-V": 45.0, "PBE0-D3(BJ)": 40.9, "r²SCAN-D4": 35.6, "LC-ωPBE-D3(BJ)": 49.7, "ωB97M-V in C-PCM": 35.2}, "energy_without_thermal_terms_by_ωB97M-V_kJ_per_mol": 5.9, "note": "By ωB97M-V, with the thermal terms, it lies under a neighbouring minimum, and so is no barrier from that side.", "centre": "Si2", "centre's_charge": 0.89, "centre's_neighbours": [{"atoms": "Si2–H3", "group": "H, which leaves", "length_ang": 3.434, "bond_order": 0, "charge": -0.44}, {"atoms": "Si2–Ge1", "group": "GeH₃", "length_ang": 2.399, "bond_order": 0.94, "charge": 0.15, "angle_from_the_leaving_atom": 91}, {"atoms": "Si2–O4", "group": "OH", "length_ang": 1.636, "bond_order": 0.82, "charge": -0.95, "hydrogen_bonds_accepted": 1, "angle_from_the_leaving_atom": 33}, {"atoms": "Si2–H16", "group": "H", "length_ang": 1.49, "bond_order": 0.92, "charge": -0.17, "angle_from_the_leaving_atom": 142}, {"atoms": "Si2–H17", "group": "H", "length_ang": 1.494, "bond_order": 0.89, "charge": -0.19, "angle_from_the_leaving_atom": 98}], "other_changing_bonds": [{"atoms": "H3–H18", "length_ang": 1.119, "bond_order": 0.38}, {"atoms": "O4–H18", "length_ang": 1.138, "bond_order": 0.49}], "other_imaginary_modes_counted_as_real_per_cm": ["19i"]}, {"point": "the products' complex", "molecules": "C₄H₁₂N⁺ + GeSiH₅O⁻ + H₂ + 3 H₂O", "free_energy_at_25_C_kJ_per_mol": {"ωB97M-V": -60.0, "PBE0-D3(BJ)": -52.7, "r²SCAN-D4": -61.9, "LC-ωPBE-D3(BJ)": -52.8, "ωB97M-V in C-PCM": -68.5}, "energy_without_thermal_terms_by_ωB97M-V_kJ_per_mol": -99.1, "centre": "Si2", "centre's_charge": 0.92, "centre's_neighbours": [{"atoms": "Si2–H3", "group": "H₂, which leaves", "length_ang": 5.584, "bond_order": 0, "charge": 0.01}, {"atoms": "Si2–Ge1", "group": "GeH₃", "length_ang": 2.409, "bond_order": 0.91, "charge": 0.12}, {"atoms": "Si2–O4", "group": "O", "length_ang": 1.604, "bond_order": 0.94, "charge": -1.07, "hydrogen_bonds_accepted": 2}, {"atoms": "Si2–H16", "group": "H", "length_ang": 1.501, "bond_order": 0.87, "charge": -0.21}, {"atoms": "Si2–H17", "group": "H", "length_ang": 1.499, "bond_order": 0.87, "charge": -0.21}]}], "barrier": {"at_25_C_kJ_per_mol": {"ωB97M-V": 68.4, "PBE0-D3(BJ)": 70.2, "r²SCAN-D4": 66.8, "LC-ωPBE-D3(BJ)": 76.9, "ωB97M-V in C-PCM": 58.5}, "range_over_the_methods_kJ_per_mol": 18.4, "that_range_as_percent_of_ωB97M-V's_barrier": 27, "by_ωB97M-V_it_runs": "from the separate reactants to saddle 2", "its_parts_by_ωB97M-V_kJ_per_mol": {"energy_in_a_vacuum": -34.0, "the_continuum": 51.5, "zero_point_energy": 1.5, "thermal_enthalpy": -1.8, "minus_T_times_entropy": 51.3}, "the_same_rise_by_the_structures'_B3LYP-D4_kJ_per_mol": 94.0}, "rates": [{"celsius": 25, "barrier_by_ωB97M-V_kJ_per_mol": 68.4, "log10_of_the_rate_per_second_with_1_mol_per_L_of_etchant_with_its_parts_together": {"ωB97M-V": 0.8, "PBE0-D3(BJ)": 0.5, "r²SCAN-D4": 1.1, "LC-ωPBE-D3(BJ)": -0.7, "ωB97M-V in C-PCM": 2.5}}, {"celsius": 80, "barrier_by_ωB97M-V_kJ_per_mol": 77.9, "log10_of_the_rate_per_second_with_1_mol_per_L_of_etchant_with_its_parts_together": {"ωB97M-V": 1.3, "PBE0-D3(BJ)": 1.1, "r²SCAN-D4": 1.6, "LC-ωPBE-D3(BJ)": 0.1, "ωB97M-V in C-PCM": 2.8}}], "another_path": {"mechanism": "associative: the centre takes a new group, and the bond breaks afterwards", "points": ["the reactants' complex", "saddle 1", "intermediate 1", {"point": "saddle 4", "what": "Between the two ends of its descents, Si2–H3 breaks, H32 moves from O10 to H3 and H34 moves from O11 to O10.", "unstable_mode_per_cm": "831i", "that_mode_mostly_changes": ["O10–H32", "H3–H32"], "free_energy_at_25_C_kJ_per_mol": {"ωB97M-V": 71.3, "PBE0-D3(BJ)": 66.7, "r²SCAN-D4": 61.4, "LC-ωPBE-D3(BJ)": 73.3, "ωB97M-V in C-PCM": 67.7}, "energy_without_thermal_terms_by_ωB97M-V_kJ_per_mol": 29.6, "centre": "Si2", "centre's_charge": 0.83, "centre's_neighbours": [{"atoms": "Si2–H3", "group": "H₂, which leaves", "length_ang": 2.299, "bond_order": 0.14, "charge": -0.32}, {"atoms": "Si2–Ge1", "group": "GeH₃", "length_ang": 2.391, "bond_order": 0.95, "charge": 0.16, "angle_from_the_leaving_atom": 76}, {"atoms": "Si2–O4", "group": "OH", "length_ang": 1.696, "bond_order": 0.66, "charge": -0.93, "hydrogen_bonds_accepted": 0, "angle_from_the_leaving_atom": 175}, {"atoms": "Si2–H16", "group": "H", "length_ang": 1.485, "bond_order": 0.91, "charge": -0.17, "angle_from_the_leaving_atom": 75}, {"atoms": "Si2–H17", "group": "H", "length_ang": 1.478, "bond_order": 0.92, "charge": -0.16, "angle_from_the_leaving_atom": 75}], "other_changing_bonds": [{"atoms": "H3–H32", "length_ang": 0.991, "bond_order": 0.52}, {"atoms": "O10–H32", "length_ang": 1.28, "bond_order": 0.38}]}, "the products' complex"], "barrier_at_25_C_kJ_per_mol": {"ωB97M-V": 71.3, "PBE0-D3(BJ)": 66.7, "r²SCAN-D4": 61.4, "LC-ωPBE-D3(BJ)": 73.3, "ωB97M-V in C-PCM": 67.7}}, "net_reaction": {"about": "That bond's reaction with the neutral reagent, between separate molecules in the continuum with no explicit water, each at 1 mol/L but for water, which is pure. Against eight measured equilibria, ωB97M-V's net reactions are 28 kJ/mol (109%) too favourable for the four in which HF replaces a borate's OH, and 6 (47%) off on average for the rest.", "smiles": "O + [SiH3][GeH3] >> O[SiH2][GeH3] + [H][H]", "free_energy_at_25_C_kJ_per_mol": {"ωB97M-V": -49.7, "PBE0-D3(BJ)": -42.6, "r²SCAN-D4": -54.0, "LC-ωPBE-D3(BJ)": -45.7, "CCSD(T)": -48.7, "ωB97M-V in C-PCM": -57.1}, "energy_without_thermal_terms_by_ωB97M-V_kJ_per_mol": -37.5}, "starts_in_the_search": 7587, "series": ["Si–H, with H or GeH₃ on the centre, in which what changes is the number of GeH₃ groups on the centre", "Si(GeH₃)–H, with H or OH on the centre, in which what changes is the number of OH groups on the centre", "Si(GeH₃)–H, with H or F on the centre, in which what changes is the number of F groups on the centre", "SiH₂(GeH₃)–H with each etchant"], "structures_ang": {"the separate cluster": ["Si -0.064 -1.006 -0.659", "Ge 0.063 0.990 0.649", "H -1.444 -1.201 -1.174", "H 0.865 -0.924 -1.816", "H 0.305 -2.189 0.162", "H -0.323 2.220 -0.197", "H 1.495 1.201 1.182", "H -0.896 0.911 1.854"], "the reactants' complex": ["Ge -2.910 0.783 1.586", "Si -3.532 -1.314 0.627", "H -4.504 -2.006 1.514", "O 2.189 0.237 2.532", "C 1.191 -0.966 -2.760", "N 0.406 -0.110 -1.814", "C -1.018 -0.029 -2.274", "C 0.456 -0.710 -0.440", "C 0.995 1.268 -1.775", "O 3.987 -0.072 0.669", "O 0.858 2.373 1.814", "O 0.277 -1.507 2.893", "H -2.019 1.595 0.625", "H -4.164 1.624 1.904", "H -2.132 0.573 2.902", "H -4.169 -1.106 -0.699", "H -2.346 -2.189 0.451", "H 2.620 0.424 3.378", "H 2.228 -1.012 -2.408", "H 1.145 -0.515 -3.759", "H 0.746 -1.968 -2.772", "H -1.437 -1.042 -2.293", "H -1.575 0.601 -1.570", "H -1.035 0.412 -3.278", "H -0.113 -0.068 0.240", "H 0.012 -1.711 -0.481", "H 1.502 -0.764 -0.123", "H 0.407 1.877 -1.080", "H 0.958 1.691 -2.786", "H 2.033 1.192 -1.429", "H 3.782 0.605 0.008", "H 3.289 0.059 1.400", "H 1.366 1.539 2.099", "H 0.025 2.043 1.447", "H 1.021 -0.825 2.766", "H -0.537 -0.983 2.886"], "saddle 1": ["Ge -1.676 -0.030 2.811", "Si 0.697 0.170 2.906", "H 1.399 0.446 1.632", "O 2.325 -2.004 -0.039", "C -0.575 2.037 -2.844", "N -0.086 1.584 -1.502", "C 1.401 1.759 -1.428", "C -0.427 0.137 -1.306", "C -0.741 2.405 -0.431", "O 0.515 -3.300 -1.741", "O -1.398 -2.882 0.252", "O 0.486 -1.963 1.769", "H -2.168 -1.279 3.579", "H -2.410 1.186 3.440", "H -2.207 -0.156 1.368", "H 0.870 1.504 3.613", "H 1.400 -0.731 3.852", "H 3.053 -2.560 0.274", "H -1.663 1.902 -2.882", "H -0.087 1.430 -3.615", "H -0.317 3.095 -2.970", "H 1.741 1.420 -0.443", "H 1.860 1.155 -2.219", "H 1.635 2.821 -1.570", "H 0.055 -0.444 -2.100", "H -0.058 -0.180 -0.327", "H -1.516 0.026 -1.356", "H -1.825 2.257 -0.493", "H -0.367 2.070 0.542", "H -0.486 3.458 -0.596", "H -0.253 -3.184 -1.136", "H 1.246 -2.877 -1.236", "H -0.681 -2.506 0.883", "H -2.019 -2.151 0.121", "H 1.637 -2.000 0.726", "H 0.642 -2.615 2.465"], "intermediate 1": ["Ge -2.967 1.555 1.491", "Si -0.221 2.369 1.369", "H -0.806 3.721 1.528", "O 1.479 2.805 1.166", "C -1.832 -2.934 -0.202", "N -0.622 -2.068 -0.387", "C 0.483 -2.872 -1.003", "C -0.176 -1.546 0.946", "C -0.964 -0.920 -1.288", "O 2.269 3.125 -1.423", "O 2.646 0.444 -1.890", "O 3.038 0.471 0.924", "H -3.369 0.019 1.662", "H -3.914 1.843 0.237", "H -3.966 2.124 2.602", "H -0.305 1.695 0.061", "H -0.119 1.548 2.598", "H 1.847 3.416 1.824", "H -2.148 -3.305 -1.184", "H -1.564 -3.770 0.455", "H -2.625 -2.328 0.253", "H 0.139 -3.251 -1.972", "H 0.723 -3.704 -0.331", "H 1.355 -2.221 -1.134", "H -0.989 -0.948 1.373", "H 0.717 -0.928 0.798", "H 0.053 -2.400 1.594", "H -1.772 -0.343 -0.824", "H -0.072 -0.295 -1.408", "H -1.285 -1.323 -2.255", "H 1.535 3.542 -1.898", "H 1.973 3.084 -0.477", "H 2.509 1.422 -1.833", "H 3.458 0.334 -2.407", "H 2.965 0.340 -0.045", "H 2.529 1.297 1.078"], "saddle 2": ["Ge -2.088 2.736 0.728", "Si -0.632 2.890 2.610", "H 0.462 1.433 0.922", "O -0.482 1.526 3.548", "C -0.795 -1.471 -0.660", "N -0.220 -1.108 -1.997", "C -0.651 -2.116 -3.018", "C -0.709 0.252 -2.395", "C 1.276 -1.092 -1.908", "O 2.728 0.773 0.976", "O 2.218 -1.802 1.597", "O -0.129 -1.112 2.844", "H -2.546 1.283 0.478", "H -1.406 3.234 -0.567", "H -3.392 3.576 0.886", "H -1.296 3.804 3.601", "H 0.642 3.580 2.279", "H -0.263 0.656 3.137", "H -0.478 -0.715 0.068", "H -1.888 -1.486 -0.745", "H -0.418 -2.460 -0.376", "H -0.287 -3.102 -2.709", "H -0.220 -1.836 -3.987", "H -1.746 -2.112 -3.072", "H -0.383 0.972 -1.635", "H -1.803 0.227 -2.451", "H -0.281 0.503 -3.373", "H 1.571 -0.345 -1.164", "H 1.680 -0.833 -2.894", "H 1.617 -2.089 -1.604", "H 1.723 1.091 0.953", "H 3.119 1.248 1.725", "H 2.036 -2.250 0.758", "H 2.475 -0.873 1.342", "H 0.708 -1.409 2.405", "H -0.143 -1.574 3.696"], "intermediate 2": ["Ge -3.097 1.356 0.708", "Si -3.366 -0.775 -0.362", "H -0.496 -2.468 0.589", "O -1.973 -1.435 -0.940", "C 0.039 1.458 -2.051", "N 1.203 1.106 -1.174", "C 0.744 1.006 0.250", "C 1.773 -0.211 -1.606", "C 2.254 2.168 -1.288", "O 1.965 -2.857 0.793", "O -0.829 -1.279 2.776", "O 1.974 -1.188 3.074", "H -4.477 1.872 1.183", "H -2.502 2.427 -0.229", "H -2.190 1.291 1.958", "H -4.030 -1.686 0.613", "H -4.282 -0.592 -1.519", "H -1.318 -1.874 -0.260", "H -0.364 2.423 -1.723", "H 0.391 1.520 -3.087", "H -0.720 0.675 -1.948", "H -0.016 0.221 0.314", "H 1.605 0.751 0.878", "H 0.322 1.972 0.548", "H 2.101 -0.123 -2.649", "H 2.622 -0.452 -0.956", "H 0.994 -0.975 -1.511", "H 2.577 2.228 -2.334", "H 3.097 1.895 -0.642", "H 1.820 3.122 -0.967", "H 2.062 -3.789 1.041", "H 0.972 -2.729 0.683", "H -1.235 -0.425 2.556", "H -0.731 -1.745 1.891", "H 0.994 -1.113 3.093", "H 2.119 -1.775 2.300"], "saddle 3": ["Ge 1.843 0.835 -2.701", "Si 2.857 0.900 -0.527", "H 1.198 -1.957 0.407", "O 1.974 0.150 0.628", "C -1.574 -0.259 -1.175", "N -2.095 0.650 -0.102", "C -1.143 1.794 0.089", "C -3.439 1.179 -0.502", "C -2.217 -0.115 1.181", "O 1.043 0.428 3.193", "O 0.301 -2.296 2.767", "O 2.934 -2.958 -1.171", "H 2.868 1.252 -3.784", "H 0.642 1.798 -2.825", "H 1.336 -0.575 -3.074", "H 3.041 2.327 -0.142", "H 4.221 0.306 -0.659", "H 1.592 -0.913 0.489", "H -1.478 0.317 -2.102", "H -2.284 -1.083 -1.306", "H -0.596 -0.643 -0.862", "H -1.067 2.344 -0.856", "H -1.535 2.442 0.881", "H -0.166 1.387 0.372", "H -3.802 1.842 0.293", "H -3.330 1.732 -1.442", "H -4.121 0.331 -0.633", "H -1.227 -0.492 1.457", "H -2.914 -0.946 1.025", "H -2.597 0.563 1.955", "H 0.737 -0.503 3.230", "H 1.428 0.478 2.287", "H 0.657 -2.213 1.840", "H 0.879 -2.947 3.193", "H 3.775 -2.578 -0.876", "H 2.262 -2.576 -0.546"], "the products' complex": ["Ge -1.154 2.212 -2.349", "Si 0.087 3.083 -0.477", "H -3.734 -0.987 -0.409", "O -0.193 2.294 0.892", "C 1.218 -2.668 -1.546", "N 0.977 -1.644 -0.479", "C 1.763 -0.406 -0.789", "C 1.410 -2.191 0.847", "C -0.484 -1.310 -0.429", "O 1.428 1.233 2.619", "O -2.396 1.125 1.624", "O -0.792 -0.290 3.454", "H -2.594 1.792 -1.959", "H -1.305 3.257 -3.486", "H -0.511 0.965 -3.003", "H -0.274 4.538 -0.409", "H 1.529 3.060 -0.887", "H -3.539 -0.444 -0.906", "H 0.635 -3.565 -1.307", "H 0.897 -2.250 -2.508", "H 2.289 -2.902 -1.570", "H 1.572 0.331 -0.002", "H 2.827 -0.669 -0.819", "H 1.435 -0.019 -1.760", "H 0.828 -3.096 1.057", "H 1.222 -1.430 1.613", "H 2.479 -2.427 0.794", "H -1.041 -2.224 -0.194", "H -0.785 -0.917 -1.406", "H -0.642 -0.555 0.348", "H 0.846 1.695 1.929", "H 1.664 1.924 3.256", "H -1.569 1.598 1.279", "H -2.694 0.567 0.891", "H 0.043 0.189 3.250", "H -1.439 0.128 2.842"], "saddle 4": ["Ge 1.847 1.113 1.258", "Si 1.770 -1.273 1.398", "H 0.373 -0.558 3.078", "O 2.693 -1.887 0.114", "C -1.363 -0.179 -3.806", "N -0.575 -0.433 -2.557", "C -1.309 0.133 -1.379", "C -0.396 -1.910 -2.369", "C 0.769 0.221 -2.672", "O 0.070 1.104 4.595", "O -1.964 2.306 3.444", "O -2.104 -0.186 2.150", "H 0.458 1.747 1.046", "H 2.449 1.731 2.540", "H 2.739 1.577 0.076", "H 2.385 -1.794 2.645", "H 0.459 -1.888 1.106", "H 3.605 -1.569 0.038", "H -1.482 0.904 -3.928", "H -2.342 -0.662 -3.705", "H -0.814 -0.601 -4.656", "H -0.722 -0.059 -0.475", "H -2.287 -0.357 -1.310", "H -1.430 1.212 -1.530", "H 0.178 -2.076 -1.451", "H 0.144 -2.309 -3.236", "H -1.387 -2.373 -2.289", "H 0.621 1.300 -2.795", "H 1.338 0.016 -1.759", "H 1.285 -0.196 -3.544", "H 0.894 1.612 4.534", "H 0.254 0.163 3.747", "H -1.619 2.976 2.836", "H -1.147 1.918 3.899", "H -1.200 -0.442 2.432", "H -2.190 0.719 2.525"]}, "run_times": ["search by a learned potential (OrbMol-v2) plus a model of solvation (36 atoms): 814 s on 32 vCPUs (AMD EPYC).", "convergence of saddles, with the descents to their ends, by B3LYP-D4 in C-PCM water, in PySCF, 4 runs (36 atoms): 827 to 2,855 s each on 16 vCPUs (AMD EPYC).", "relaxation of the lowest candidates by B3LYP-D4 in C-PCM water, in PySCF, 4 runs (36 atoms): 854 to 1,629 s each on 16 vCPUs (AMD EPYC, Intel Xeon).", "vibrations by B3LYP-D4 in C-PCM water, in PySCF, 8 runs (36 atoms): 926 to 1,846 s each on 32 vCPUs (AMD EPYC, Intel Xeon).", "search by a learned potential (OrbMol-v2) plus a model of solvation, 4 runs (2 to 9 atoms): 10 to 30 s each on 4 vCPUs (AMD EPYC).", "relaxation of the lowest candidates by B3LYP-D4 in C-PCM water, in PySCF, 4 runs (2 to 9 atoms): 12 to 38 s each on 4 vCPUs (AMD EPYC).", "vibrations by B3LYP-D4 in C-PCM water, in PySCF, 4 runs (2 to 9 atoms): 4 to 129 s each on 4 vCPUs (AMD EPYC).", "search by a learned potential (OrbMol-v2) plus a model of solvation (28 atoms): 2,044 s on 16 vCPUs (AMD EPYC).", "relaxation of the lowest candidates by B3LYP-D4 in C-PCM water, in PySCF (28 atoms): 419 s on 8 vCPUs (AMD EPYC).", "vibrations by B3LYP-D4 in C-PCM water, in PySCF (28 atoms): 659 s on 16 vCPUs (AMD EPYC).", "def2-TZVPD single points in PySCF, in four functionals in SMD water, and in ωB97M-V also in C-PCM and a vacuum, 8 runs (36 atoms): 828 to 1,308 s each on 8 vCPUs (AMD EPYC, Intel Xeon).", "def2-TZVPD single points in PySCF, in four functionals in SMD water, and in ωB97M-V also in C-PCM and a vacuum, 5 runs (2 to 28 atoms): 5 to 758 s each on 4 vCPUs (AMD EPYC, Intel Xeon)."]}